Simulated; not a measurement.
{"material": "β-In₀.₂₅Ga₁.₇₅O₃/β-Ga₂O₃ on β-Al₀.₅In₀.₂₅Ga₁.₂₅O₃(−201)", "family": "junctions of β-Ga₂O₃'s alloys", "design": {"substrate": "beta-Al0.5In0.25Ga1.25O3", "face": "-201", "first": "beta-In0.25Ga1.75O3", "second": "beta-Ga2O3"}, "junction": "β-In₀.₂₅Ga₁.₇₅O₃/β-Ga₂O₃ on β-Al₀.₅In₀.₂₅Ga₁.₂₅O₃(−201)", "structure": "β-gallia", "substrate": "β-Al₀.₅In₀.₂₅Ga₁.₂₅O₃", "face": "(−201)", "method": {"program": "dft", "version": "0.2.0 for most permittivities and relaxations of superlattices", "settings": "PAW at 520 eV. Each layer is relaxed in r²SCAN as a strained bulk crystal. Its band edges are those of a dielectric-dependent hybrid, which is PBE0 with its share of exact exchange set once to the inverse of the layer's electronic permittivity in r²SCAN. r²SCAN adds the shifts from a finer k-mesh and from spin–orbit coupling. The potentials at the atoms of an r²SCAN superlattice line up the two layers, whose middles are held while the interfaces relax, and the barriers are the mean of its two interfaces'."}, "check_against_measurements": {"summary": "The barrier for electrons was compared with 10 measured junctions of β-(Al,Ga)₂O₃ on β-Ga₂O₃ (Bhuiyan et al., 2020, 2021 and 2023; Wakabayashi et al., 2018), each a valence offset from photoemission plus measured gaps, with up to 52% Al, which was rounded to eighths. Its mean error was 0.07 eV in a value and 0.12 eV in a change between two junctions, but nine of the ten come from one laboratory and are uncertain by 0.15 to 0.2 eV, and four are on (100), which isn't offered here since its calculated value depends by up to 0.2 eV on where the alloy's cell is cut. The barrier for holes, on which the type of alignment rests, failed its check, and the face's effect, alloys with In or more Al, other substrates and the gaps are unchecked.", "properties": {"barrier for electrons": {"bar": "met", "least_change_taken_as_resolved": "0.2 eV"}}, "failed": {"barrier for holes": "an error in a change of 0.133 eV, against a bar of 0.06 and 0.125 for predicting no change"}}, "warnings": "An alloy is one small ordered cell, the interfaces are undoped, and the atoms don't vibrate. Whether a layer could be grown, or would relax its strain, separate or take another structure, is untested.", "definitions": "The barrier for electrons is the second layer's conduction edge less the first's, and that for holes is the first's valence edge less the second's. Of the four methods, the last is the result, and the only one that the check against measurements speaks of. The substrate only sets the lattice in the plane. Strain is positive under tension, against a lattice that in an alloy is interpolated linearly between calculated ones.", "barriers_from_the_first_layer_into_the_second_eV": {"r²SCAN": {"electrons": 0.014, "holes": 0.11}, "HSE06": {"electrons": 0.026, "holes": 0.102}, "dielectric-dependent hybrid": {"electrons": 0.03, "holes": 0.105}, "that hybrid with spin–orbit coupling": {"electrons": 0.03, "holes": 0.105}}, "calculated_alignment": "between straddling and staggered, as one barrier is under 0.1 eV", "layers": [{"material": "β-In₀.₂₅Ga₁.₇₅O₃", "is_an_ordered_model_of_an_alloy": true, "strains_along_the_cell_vectors_in_the_plane_percent": [-0.92, -1.04], "principal_strains_in_the_plane_percent": [-1.04, -0.92], "strain_along_the_growth_percent": 0.89, "mean_bonds_A": {"In–O": 2.135, "Ga–O": 2.003, "Ga–O in tetrahedra": 1.843}, "electronic_permittivity_r2scan": 3.8, "share_of_exact_exchange": 0.263, "orbitals_of_the_edges_r2scan": {"valence": {"O 2p": 0.982, "Ga 4p": 0.006, "Ga 3d": 0.007}, "conduction": {"O 2s": 0.31, "O 2p": 0.015, "In 5s": 0.106, "Ga 4s": 0.554, "Ga 4p": 0.014}}, "gap_eV": {"r²SCAN": 2.841, "HSE06": 3.983, "dielectric-dependent hybrid": 4.841, "that hybrid with spin–orbit coupling": 4.841}, "structure_before_relaxing_A": {"symbols": ["O", "O", "O", "O", "O", "O", "O", "O", "O", "O", "O", "O", "In", "Ga", "Ga", "Ga", "Ga", "Ga", "Ga", "Ga"], "cell": [[14.857613, 0.0, 0.0], [0.0, 3.054, 0.0], [3.481837, 0.0, 4.757728]], "positions": [[3.325926, 0.0, 1.032427], [10.754732, 1.527, 1.032427], [13.172111, 0.0, 1.0467], [5.743305, 1.527, 1.0467], [8.292063, 0.0, 1.260798], [15.720869, 1.527, 1.260798], [10.047387, 0.0, 3.49693], [2.618581, 1.527, 3.49693], [5.167339, 0.0, 3.711028], [12.596146, 1.527, 3.711028], [15.013525, 0.0, 3.725301], [7.584718, 1.527, 3.725301], [5.072479, 0.0, 0.028546], [12.501286, 1.527, 0.028546], [13.266971, 0.0, 4.729182], [5.838164, 1.527, 4.729182], [14.860935, 0.0, 1.831725], [7.432129, 1.527, 1.831725], [3.478515, 0.0, 2.926003], [10.907322, 1.527, 2.926003]]}, "structure_after_relaxing_A": {"symbols": ["O", "O", "O", "O", "O", "O", "O", "O", "O", "O", "O", "O", "In", "Ga", "Ga", "Ga", "Ga", "Ga", "Ga", "Ga"], "cell": [[14.857613, 0.0, 0.0], [0.0, 3.054, 0.0], [3.453036, 0.0, 4.771687]], "positions": [[3.180939, -0.0, 1.06998], [10.790266, 1.527, 0.995718], [13.146035, -0.0, 1.047993], [5.807011, 1.527, 1.211042], [8.3558, 0.0, 1.2585], [15.634131, 1.527, 1.282416], [10.194281, 0.0, 3.419703], [2.562059, 1.527, 3.517444], [5.025827, -0.0, 3.781093], [12.643184, 1.527, 3.725348], [15.002265, 0.0, 3.729815], [7.451884, 1.527, 3.693024], [5.097606, 0.0, -0.004321], [12.515077, 1.527, -0.006646], [13.280332, 0.0, 4.750321], [5.68304, 1.527, 4.772289], [14.799208, -0.0, 1.865544], [7.501904, 1.527, 1.837938], [3.396466, -0.0, 2.926959], [11.039176, 1.527, 2.842708]]}}, {"material": "β-Ga₂O₃", "is_an_ordered_model_of_an_alloy": false, "strains_along_the_cell_vectors_in_the_plane_percent": [0.82, 0.49], "principal_strains_in_the_plane_percent": [0.49, 0.82], "strain_along_the_growth_percent": -0.53, "mean_bonds_A": {"Ga–O": 2.004, "Ga–O in tetrahedra": 1.847}, "electronic_permittivity_r2scan": 3.79, "share_of_exact_exchange": 0.264, "orbitals_of_the_edges_r2scan": {"valence": {"O 2p": 0.985, "Ga 4p": 0.006, "Ga 3d": 0.007}, "conduction": {"O 2s": 0.317, "O 2p": 0.009, "Ga 4s": 0.664, "Ga 4p": 0.01}}, "gap_eV": {"r²SCAN": 2.964, "HSE06": 4.111, "dielectric-dependent hybrid": 4.976, "that hybrid with spin–orbit coupling": 4.977}, "structure_before_relaxing_A": {"symbols": ["O", "O", "O", "O", "O", "O", "O", "O", "O", "O", "O", "O", "Ga", "Ga", "Ga", "Ga", "Ga", "Ga", "Ga", "Ga"], "cell": [[14.857613, 0.0, 0.0], [0.0, 3.054, 0.0], [3.41319, 0.0, 4.672321]], "positions": [[3.311029, 0.0, 1.013894], [10.739836, 1.527, 1.013894], [13.157009, 0.0, 1.027911], [5.728202, 1.527, 1.027911], [8.273871, 0.0, 1.238165], [15.702678, 1.527, 1.238165], [9.996932, 0.0, 3.434156], [2.568125, 1.527, 3.434156], [5.113794, 0.0, 3.64441], [12.542601, 1.527, 3.64441], [14.959774, 0.0, 3.658427], [7.530967, 1.527, 3.658427], [5.072068, 0.0, 0.028034], [12.500874, 1.527, 0.028034], [13.198736, 0.0, 4.644287], [5.769929, 1.527, 4.644287], [14.834506, 0.0, 1.798843], [7.405699, 1.527, 1.798843], [3.436297, 0.0, 2.873477], [10.865104, 1.527, 2.873477]]}, "structure_after_relaxing_A": {"symbols": ["O", "O", "O", "O", "O", "O", "O", "O", "O", "O", "O", "O", "Ga", "Ga", "Ga", "Ga", "Ga", "Ga", "Ga", "Ga"], "cell": [[14.857613, 0.0, 0.0], [0.0, 3.054, 0.0], [3.444354, 0.0, 4.665812]], "positions": [[3.327746, -0.0, 1.014028], [10.756552, 1.527, 1.014028], [13.180867, -0.0, 1.016383], [5.752061, 1.527, 1.016383], [8.283764, -0.0, 1.227409], [15.71257, 1.527, 1.227409], [10.018203, -0.0, 3.438403], [2.589397, 1.527, 3.438403], [5.1211, -0.0, 3.649429], [12.549907, 1.527, 3.649429], [14.974221, -0.0, 3.651785], [7.545415, 1.527, 3.651785], [5.076537, -0.0, 0.015058], [12.505344, 1.527, 0.015058], [13.22543, -0.0, 4.650754], [5.796623, 1.527, 4.650754], [14.848439, -0.0, 1.786872], [7.419633, 1.527, 1.786872], [3.453528, -0.0, 2.87894], [10.882334, 1.527, 2.87894]]}}], "superlattice": {"thicknesses_A": {"β-Ga₂O₃": 14.0, "β-In₀.₂₅Ga₁.₇₅O₃": 14.3}, "atoms_held": [1, 4, 7, 10, 13, 16, 19, 22, 25, 28, 31, 34, 37, 40, 43, 46, 49, 52, 55, 58, 61, 64, 67, 70, 73, 76, 79, 82, 85, 88, 91, 94, 97, 100, 103, 106, 109, 112, 115, 118], "structure_before_relaxing_A": {"symbols": ["O", "O", "O", "O", "O", "O", "O", "O", "O", "O", "O", "O", "O", "O", "O", "O", "O", "O", "O", "O", "O", "O", "O", "O", "O", "O", "O", "O", "O", "O", "O", "O", "O", "O", "O", "O", "Ga", "Ga", "Ga", "Ga", "Ga", "Ga", "Ga", "Ga", "Ga", "Ga", "Ga", "Ga", "Ga", "Ga", "Ga", "Ga", "Ga", "Ga", "Ga", "Ga", "Ga", "Ga", "Ga", "Ga", "O", "O", "O", "O", "O", "O", "O", "O", "O", "O", "O", "O", "O", "O", "O", "O", "O", "O", "O", "O", "O", "O", "O", "O", "O", "O", "O", "O", "O", "O", "O", "O", "O", "O", "O", "O", "In", "In", "In", "Ga", "Ga", "Ga", "Ga", "Ga", "Ga", "Ga", "Ga", "Ga", "Ga", "Ga", "Ga", "Ga", "Ga", "Ga", "Ga", "Ga", "Ga", "Ga", "Ga", "Ga"], "cell": [[14.857613, 0.0, 0.0], [0.0, 3.054, 0.0], [5.834557, 0.0, 28.312497]], "positions": [[3.327746, 0.0, 1.014028], [6.7721, 0.0, 5.67984], [10.216454, 0.0, 10.345652], [10.756552, 1.527, 1.014028], [14.200906, 1.527, 5.67984], [2.787647, 1.527, 10.345652], [13.180867, 0.0, 1.016383], [1.767608, 0.0, 5.682195], [5.211962, 0.0, 10.348007], [5.752061, 1.527, 1.016383], [9.196415, 1.527, 5.682195], [12.640769, 1.527, 10.348007], [8.283764, 0.0, 1.227409], [11.728118, 0.0, 5.893221], [15.172472, 0.0, 10.559033], [0.854957, 1.527, 1.227409], [4.299311, 1.527, 5.893221], [7.743665, 1.527, 10.559033], [10.018203, 0.0, 3.438403], [13.462557, 0.0, 8.104215], [16.906911, 0.0, 12.770027], [2.589397, 1.527, 3.438403], [6.033751, 1.527, 8.104215], [9.478105, 1.527, 12.770027], [5.1211, 0.0, 3.649429], [8.565454, 0.0, 8.315241], [12.009808, 0.0, 12.981053], [12.549907, 1.527, 3.649429], [15.994261, 1.527, 8.315241], [4.581002, 1.527, 12.981053], [14.974221, 0.0, 3.651785], [3.560962, 0.0, 8.317597], [7.005316, 0.0, 12.983409], [7.545415, 1.527, 3.651785], [10.989769, 1.527, 8.317597], [14.434123, 1.527, 12.983409], [5.076537, 0.0, 0.015058], [8.520891, 0.0, 4.68087], [11.965245, 0.0, 9.346682], [12.505344, 1.527, 0.015058], [1.092085, 1.527, 4.68087], [4.536439, 1.527, 9.346682], [13.22543, 0.0, 4.650754], [16.669784, 0.0, 9.316566], [5.256525, 0.0, 13.982378], [5.796623, 1.527, 4.650754], [9.240977, 1.527, 9.316566], [12.685331, 1.527, 13.982378], [14.848439, 0.0, 1.786872], [3.43518, 0.0, 6.452684], [6.879534, 0.0, 11.118496], [7.419633, 1.527, 1.786872], [10.863987, 1.527, 6.452684], [14.308341, 1.527, 11.118496], [3.453528, 0.0, 2.87894], [6.897882, 0.0, 7.544752], [10.342236, 0.0, 12.210564], [10.882334, 1.527, 2.87894], [14.326688, 1.527, 7.544752], [2.913429, 1.527, 12.210564], [13.514001, 0.0, 15.067416], [16.967037, 0.0, 19.839103], [5.56246, 0.0, 24.61079], [6.265715, 1.527, 14.993154], [9.718751, 1.527, 19.764841], [13.171787, 1.527, 24.536528], [8.621484, 0.0, 15.045429], [12.07452, 0.0, 19.817116], [15.527556, 0.0, 24.588803], [16.140073, 1.527, 15.208478], [4.735496, 1.527, 19.980165], [8.188532, 1.527, 24.751852], [3.831249, 0.0, 15.255936], [7.284285, 0.0, 20.027623], [10.737321, 0.0, 24.79931], [11.10958, 1.527, 15.279852], [14.562616, 1.527, 20.051539], [18.015652, 1.527, 24.823226], [5.66973, 0.0, 17.417139], [9.122766, 0.0, 22.188826], [12.575802, 0.0, 26.960513], [12.895121, 1.527, 17.51488], [16.348157, 1.527, 22.286567], [19.801193, 1.527, 27.058254], [15.358889, 0.0, 17.778529], [18.811925, 0.0, 22.550216], [7.407348, 0.0, 27.321903], [8.118633, 1.527, 17.722784], [11.571669, 1.527, 22.494471], [15.024705, 1.527, 27.266158], [10.477714, 0.0, 17.727251], [13.93075, 0.0, 22.498938], [17.383786, 0.0, 27.270625], [17.784946, 1.527, 17.69046], [6.380369, 1.527, 22.462147], [9.833405, 1.527, 27.233834], [15.430668, 0.0, 13.993115], [4.026091, 0.0, 18.764802], [7.479127, 0.0, 23.536489], [7.990526, 1.527, 13.99079], [11.443562, 1.527, 18.762477], [14.896598, 1.527, 23.534164], [8.755781, 0.0, 18.747757], [12.208817, 0.0, 23.519444], [15.661853, 0.0, 28.291131], [16.016102, 1.527, 18.769725], [19.469138, 1.527, 23.541412], [2.230004, 1.527, 0.000602], [10.274657, 0.0, 15.86298], [13.727693, 0.0, 20.634667], [17.180729, 0.0, 25.406354], [17.834966, 1.527, 15.835374], [6.430389, 1.527, 20.607061], [9.883425, 1.527, 25.378748], [13.729528, 0.0, 16.924395], [17.182564, 0.0, 21.696082], [5.777987, 0.0, 26.467769], [6.514625, 1.527, 16.840144], [9.967661, 1.527, 21.611831], [13.420697, 1.527, 26.383518]]}, "structure_after_relaxing_A": {"symbols": ["O", "O", "O", "O", "O", "O", "O", "O", "O", "O", "O", "O", "O", "O", "O", "O", "O", "O", "O", "O", "O", "O", "O", "O", "O", "O", "O", "O", "O", "O", "O", "O", "O", "O", "O", "O", "Ga", "Ga", "Ga", "Ga", "Ga", "Ga", "Ga", "Ga", "Ga", "Ga", "Ga", "Ga", "Ga", "Ga", "Ga", "Ga", "Ga", "Ga", "Ga", "Ga", "Ga", "Ga", "Ga", "Ga", "O", "O", "O", "O", "O", "O", "O", "O", "O", "O", "O", "O", "O", "O", "O", "O", "O", "O", "O", "O", "O", "O", "O", "O", "O", "O", "O", "O", "O", "O", "O", "O", "O", "O", "O", "O", "In", "In", "In", "Ga", "Ga", "Ga", "Ga", "Ga", "Ga", "Ga", "Ga", "Ga", "Ga", "Ga", "Ga", "Ga", "Ga", "Ga", "Ga", "Ga", "Ga", "Ga", "Ga", "Ga"], "cell": [[14.857613, 0.0, 0.0], [0.0, 3.054, 0.0], [5.834557, 0.0, 28.312497]], "positions": [[3.323876, 0.0, 0.980496], [6.7721, 0.0, 5.67984], [10.208344, 0.0, 10.34285], [10.742637, 1.527, 0.994567], [14.200906, 1.527, 5.67984], [2.801868, 1.527, 10.310727], [13.166461, 0.0, 0.998926], [1.767608, 0.0, 5.682195], [5.201487, 0.0, 10.360384], [5.761239, 1.527, 0.992082], [9.196415, 1.527, 5.682195], [12.619094, 1.527, 10.333108], [8.283161, 0.0, 1.209702], [11.728118, 0.0, 5.893221], [15.179443, 0.0, 10.578019], [0.850758, 1.527, 1.220177], [4.299311, 1.527, 5.893221], [7.735709, 1.527, 10.55206], [10.014056, 0.0, 3.431609], [13.462557, 0.0, 8.104215], [17.079248, 0.0, 12.70986], [2.588511, 1.527, 3.430202], [6.033751, 1.527, 8.104215], [9.466228, 1.527, 12.767598], [5.10966, 0.0, 3.640042], [8.565454, 0.0, 8.315241], [11.946206, 0.0, 13.028032], [12.538918, 1.527, 3.646325], [15.994261, 1.527, 8.315241], [4.681517, 1.527, 12.993096], [14.968141, 0.0, 3.644402], [3.560962, 0.0, 8.317597], [7.049119, 0.0, 12.98616], [7.541456, 1.527, 3.64427], [10.989769, 1.527, 8.317597], [14.302683, 1.527, 12.943061], [5.085733, 0.0, -0.010398], [8.520891, 0.0, 4.68087], [11.952216, 0.0, 9.329922], [12.489017, 1.527, -0.008834], [1.092085, 1.527, 4.68087], [4.539436, 1.527, 9.32516], [13.223128, 0.0, 4.637956], [16.669784, 0.0, 9.316566], [5.318817, 0.0, 14.010518], [5.788811, 1.527, 4.635721], [9.240977, 1.527, 9.316566], [12.581009, 1.527, 14.042613], [14.839526, 0.0, 1.768281], [3.43518, 0.0, 6.452684], [6.877406, 0.0, 11.126506], [7.422778, 1.527, 1.774064], [10.863987, 1.527, 6.452684], [14.281014, 1.527, 11.08587], [3.442958, 0.0, 2.848106], [6.897882, 0.0, 7.544752], [10.31808, 0.0, 12.205051], [10.87518, 1.527, 2.859166], [14.326688, 1.527, 7.544752], [3.062832, 1.527, 12.149103], [13.516931, 0.0, 15.099266], [16.967037, 0.0, 19.839103], [5.570221, 0.0, 24.613437], [6.281757, 1.527, 15.016169], [9.718751, 1.527, 19.764841], [13.158489, 1.527, 24.572738], [8.635619, 0.0, 15.062978], [12.07452, 0.0, 19.817116], [15.538621, 0.0, 24.574154], [16.134365, 1.527, 15.220007], [4.735496, 1.527, 19.980165], [8.214058, 1.527, 24.766547], [3.835891, 0.0, 15.277242], [7.284285, 0.0, 20.027623], [10.733486, 0.0, 24.784285], [11.111715, 1.527, 15.290072], [14.562616, 1.527, 20.051539], [18.023708, 1.527, 24.830625], [5.675906, 0.0, 17.428986], [9.122766, 0.0, 22.188826], [12.411332, 0.0, 27.025954], [12.89644, 1.527, 17.523217], [16.348157, 1.527, 22.286567], [19.806825, 1.527, 27.059413], [15.369945, 0.0, 17.786505], [18.811925, 0.0, 22.550216], [7.461298, 0.0, 27.281245], [8.131642, 1.527, 17.726416], [11.571669, 1.527, 22.494471], [14.930182, 1.527, 27.25618], [10.483706, 0.0, 17.735978], [13.93075, 0.0, 22.498938], [17.339123, 0.0, 27.269348], [17.78553, 1.527, 17.696449], [6.380369, 1.527, 22.462147], [9.954641, 1.527, 27.27345], [15.41624, 0.0, 14.009209], [4.026091, 0.0, 18.764802], [7.490541, 0.0, 23.552818], [8.006775, 1.527, 14.016773], [11.443562, 1.527, 18.762477], [14.894651, 1.527, 23.553568], [8.758841, 0.0, 18.760789], [12.208817, 0.0, 23.519444], [15.601809, 0.0, 28.266413], [16.02352, 1.527, 18.782913], [19.469138, 1.527, 23.541412], [2.329904, 1.527, -0.061774], [10.282443, 0.0, 15.88258], [13.727693, 0.0, 20.634667], [17.181346, 0.0, 25.39929], [17.830328, 1.527, 15.844494], [6.430389, 1.527, 20.607061], [9.912547, 1.527, 25.408851], [13.739447, 0.0, 16.952891], [17.182564, 0.0, 21.696082], [5.795377, 0.0, 26.473894], [6.522152, 1.527, 16.862829], [9.967661, 1.527, 21.611831], [13.277872, 1.527, 26.44617]]}}, "run_times": ["r²SCAN relaxation of a strained layer in the DFT code, 2 runs (20 atoms): 30 to 31 s each on 16 vCPUs (AMD EPYC, Intel Xeon).", "r²SCAN bands and permittivity of a strained layer in the DFT code, 2 runs (20 atoms): 48 to 90 s each on 16 vCPUs (AMD EPYC).", "r²SCAN, HSE06, dielectric-dependent hybrid and spin–orbit levels of a strained layer in the DFT code, 2 runs (20 atoms): 37 to 45 s each on 16 vCPUs (AMD EPYC).", "r²SCAN relaxation of the superlattice (120 atoms): 82 s on 16 vCPUs (AMD EPYC)."]}